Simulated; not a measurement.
{"formula": "Rb2BePo2", "space_group": "Ibam", "property": "Bader charges", "method": {"name": "r²SCAN+rVV10, with Bader's analysis of the density", "program": "our DFT code", "known_error": "In our tests on over 100 crystals, our DFT code's and VASP's mean charges of an element differed by 0.01 e in the median, and by about 0.3 e at most, in perchlorates, where our DFT code's match a calculation with all the electrons."}, "notes": ["A Bader charge is not an oxidation state: in a salt it's usually smaller, and in an alloy it also counts how the atoms share the space.", "Our own script averages the atoms' charges, and gives any maximum of the density on a bond between two like atoms of a non-metal or metalloid to those atoms.", "The values leave out spin–orbit coupling.", "The remaining notes are on the crystal's structure and ground state.", "Nearly all the compounds of Po from which the hull is built are copies of like elements' compounds, so a missing competing phase is likelier than usual.", "Without spin–orbit coupling, the gap in r²SCAN+rVV10 of a compound of Pb, Bi or Po can be far wider than the real one, as it is in PbTe and Bi₂Te₃.", "With spin–orbit coupling a gap in r²SCAN+rVV10 is usually too narrow, so it needn't be nearer the real one than the gap without."], "values": {"mean_charges_e": {"Rb": 0.76, "Be": 1.44, "Po": -1.48}, "mean_basin_volumes_Å3": {"Rb": 31.6, "Be": 4.2, "Po": 61.2}}, "structure": {"cell": {"a": 7.546, "b": 14.586, "c": 6.908}, "sites": [["Rb", "8j", 0.1759, 0.3578, 0], ["Be", "4a", 0, 0, 0.25], ["Po", "8j", 0.1745, 0.0993, 0]], "relaxed_in": "r²SCAN+rVV10", "starting_structure": "a guess, made by putting other elements into another crystal's structure, with its cell estimated from like compounds, by learned potentials and a fit to DFT's volumes"}, "ground_state": {"method": "r²SCAN+rVV10", "program": "our DFT code", "energy_above_hull_meV_per_atom": 0, "magnetic_order": "none"}, "run_times": {"this_property": ["Our DFT code, r²SCAN+rVV10 single point with Bader charges (10 atoms, 120 k-points): 49 s on 4 vCPUs (Intel Xeon)."]}}